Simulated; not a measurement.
{"formula": "Na2B12H12", "space_group": "P2_1/c", "property": "Seebeck coefficient against doping and temperature", "of": {"carriers": "holes"}, "method": {"name": "Boltzmann equation at a constant relaxation time, on r²SCAN's bands with spin–orbit coupling", "program": "The DFT code and BoltzTraP2 26.3.1", "known_error": "In our only tests with gaps over 1 eV in r²SCAN, on three oxides and TiCoSb, whose gaps reach 2.2 eV, it fell short of all 14 measured coefficients, typically by a third. Our checks add no k-points between the lines that a note describes, so a value can occasionally be off by several times what they show, above all where many bands cross near an edge, as in a supercell."}, "notes": ["Each mass is that of one parabolic band with as many holes and the same conductivity or Seebeck coefficient.", "The values without an axis are for grains of all orientations side by side. In so low a symmetry the axes are the conductivity's principal ones, which are found anew at each doping and temperature.", "While one sign of carrier conducts, the coefficient depends on how the relaxation time changes with energy, and not on its length. The second set of values has scattering in proportion to the density of states, which in doped crystals missed measurements by more, nearly always falling short, and sometimes had the wrong sign.", "Doping only moves the Fermi level in the static crystal's bands, which is crude at 10²¹ per cm³. Phonon drag and polarons are left out, and whether the crystal can be so doped or so heated isn't calculated.", "The remaining notes are on the crystal's structure and ground state.", "The gap in r²SCAN is typically 20 to 30% too narrow, by our tests."], "caution": "Some of these results are doubtful; see the notes after them.", "values": {"net_doping_per_cm3": [1e+18, 1e+19, 1e+20, 1e+21], "seebeck_coefficient_microvolt_per_K": {"300 K": [803, 604, 406, 207], "600 K": [854, 656, 458, 259], "900 K": [888, 689, 491, 292]}, "seebeck_coefficient_with_scattering_by_density_of_states_microvolt_per_K": {"300 K": [780, 582, 384, 190], "600 K": [846, 648, 449, 252], "900 K": [885, 686, 488, 290]}, "seebeck_coefficient_by_axis_microvolt_per_K": {"best conducting": {"300 K": [786, 587, 389, 188], "600 K": [831, 633, 434, 234], "900 K": [864, 666, 467, 268]}, "second": {"300 K": [null, null, null, null], "600 K": [null, null, null, null], "900 K": [null, null, null, null]}, "third": {"300 K": [840, 642, 444, 247], "600 K": [883, 685, 486, 287], "900 K": [907, 709, 510, 311]}}, "conductivity_over_relaxation_time_1e18_per_ohm_m_s": {"300 K": [0.0035, 0.035, 0.35, 3.2], "600 K": [0.002, 0.02, 0.2, 1.9], "900 K": [0.0014, 0.014, 0.14, 1.4]}, "conductivity_over_relaxation_time_by_axis_1e18_per_ohm_m_s": {"best conducting": {"300 K": [0.0058, 0.058, 0.57, 5.1], "600 K": [0.0028, 0.028, 0.28, 2.6], "900 K": [0.0018, 0.018, 0.18, 1.7]}, "second": {"300 K": [null, null, null, null], "600 K": [null, null, null, null], "900 K": [null, null, null, null]}, "third": {"300 K": [0.0019, 0.019, 0.19, 1.9], "600 K": [0.0015, 0.015, 0.15, 1.4], "900 K": [0.0012, 0.011, 0.11, 1.1]}}, "fermi_level_below_the_valence_band_top_eV": {"300 K": [-0.19, -0.14, -0.08, -0.01], "600 K": [-0.44, -0.32, -0.2, -0.08], "900 K": [-0.7, -0.52, -0.34, -0.16]}, "conductivity_mass_in_electron_masses": {"300 K": [8.0, 8.0, 8.0, 8.7], "600 K": [14, 14, 14, 15], "900 K": [20, 20, 20, 21]}, "seebeck_mass_in_electron_masses": {"300 K": [11, 11, 11, 10], "600 K": [8.2, 8.2, 8.2, 7.9], "900 K": [7.1, 7.1, 7.0, 6.9]}, "highest_power_factor_over_relaxation_time_1e10_W_per_m_K2_s": {"300 K": 14, "600 K": 13, "900 K": 12}, "doping_at_that_power_factor_per_cm3": {"300 K": 1e+21, "600 K": 1e+21, "900 K": 1e+21}, "seebeck_coefficient_at_that_power_factor_microvolt_per_K": {"300 K": 207, "600 K": 259, "900 K": 292}, "gap_of_these_bands_eV": 6.05}, "structure": {"cell": {"a": 7.05, "b": 10.478, "c": 9.389, "beta": 132.5}, "sites": [["Na", "4e", 0.1167, 0.1852, 0.4761], ["B", "4e", 0.2098, 0.0278, 0.7799], ["B", "4e", 0.2716, 0.0604, 0.9928], ["B", "4e", 0.2606, 0.6001, 0.4265], ["B", "4e", 0.4196, 0.1546, 0.933], ["B", "4e", 0.4005, 0.6051, 0.3249], ["B", "4e", 0.5012, 0.5515, 0.6712], ["H", "4e", 0.0008, 0.0478, 0.6244], ["H", "4e", 0.1071, 0.0993, 0.9871], ["H", "4e", 0.0906, 0.671, 0.3737], ["H", "4e", 0.3649, 0.2357, 0.3852], ["H", "4e", 0.3319, 0.6793, 0.2011], ["H", "4e", 0.4959, 0.5861, 0.79]], "relaxed_in": "r²SCAN", "starting_structure": "a measured one from the Crystallography Open Database"}, "ground_state": {"method": "r²SCAN", "program": "dft", "energy_above_hull_meV_per_atom": 0, "magnetic_order": "none"}, "notes_on_the_results": {"notes": ["The holes are so heavy that they may hop rather than move in bands, which the calculation assumes.", "The bands have a gap of 6.05 eV, against a gap of 6.05 eV without spin–orbit coupling.", "Within 0.3 eV of their top, the valence bands have maxima at a point near k = (0.35, 0, −0.57) (2 valleys, shared by 2 bands), at a point near k = (0.2, 0.5, −0.02) (2 valleys), at the zone-boundary point k = (0, 0.5, 0) (one valley, 0.06 eV lower), at a point near k = (0.18, 0, −0.5) (2 valleys, 0.06 eV lower) and further off at other points. Here k is in the reciprocal axes of the conventional cell. Valleys with a barrier of under 15 meV between them count as one. Where two bands cross, the interpolation can make the crossing look like a valley.", "The sums count the calculated bands' states within 1.2 eV of the band edges, with BoltzTraP2's limit on the Fermi function's argument (fd._FD_XMAX) set to 60. For the second set, our script finds the mean squared velocity at each energy in bins of 0.005 meV, on up to eight randomly shifted k-meshes.", "BoltzTraP2 interpolated the bands from 375 k-points that symmetry leaves distinct, and misses further points near the edges by about 2 meV. The crystal's lattice planes lie up to 10.5 Å apart, so each k-point near a band edge was put on a line of 12 across the zone, at right angles to those planes. As a check, the sums were repeated with lines of half as many, and with a Fourier series that is smoother from one line to the next, each time with other random shifts. That changes the given tables of Seebeck coefficients and conductivities by 5% or less, with a coefficient's size taken as at least 86 μV/K and at most 500. Any that it changes by over 5%, or doesn't give, is null, as is an axis's coefficient wherever its conductivity is. So is any mass or power factor that rests on one, or itself changes by over 10%, or whose best doping isn't settled.", "The highest power factor is sought among the dopings of 10¹⁷ to 10²¹ per cm³ that give the coefficient the carriers' own sign, and leave the Fermi level within 0.5 eV of the gap. At 300, 600 and 900 K it is still rising at one of those limits.", "The remaining notes are on the crystal's structure and ground state.", "Learned potentials relaxed some other structures of this formula and put them higher, and DFT didn't calculate them, so one may still be lower."]}, "run_times": {"this_property": ["r²SCAN+SOC single point with band energies, 3 runs (52 atoms, 24 k-points): from 41 s (bands at 26 k-points) to 2.5 min (bands at 113 k-points) on 16 vCPUs (Intel Xeon), summing to 4.2 min.", "r²SCAN+SOC single point with band energies (52 atoms, 24 k-points, bands at 236 k-points): 5.1 min on 16 vCPUs (Intel Xeon).", "BoltzTraP2, band interpolation and Boltzmann transport, 3 runs (52 atoms, 23 bands): from 19 s (375 irreducible k-points) to 22 s (252 irreducible k-points) on 4 vCPUs (AMD EPYC), summing to 63 s.", "BoltzTraP2, band interpolation and search for valleys (52 atoms, 23 bands, 145 irreducible k-points): 2 s on 4 vCPUs (AMD EPYC).", "Together these used 2.6 vCPU-hours."]}}